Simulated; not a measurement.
{"series": "Guests put into the same voids of amorphous Ru₇₀Ta₃₀, in which only the guest changes", "guest": "Hf", "host": "amorphous Ru₇₀Ta₃₀", "what": "One extra Hf atom, put in turn into each cell's roomiest void and the roomiest that lies 4.5 Å or more from that, and the lowest way that was found out of the place in which it comes to rest. That can be the site of a host atom, which it has pushed away. These are single hops, often uphill or with neighbours moving too, and not a path across the film.", "method": "Plane-wave PAW DFT in our DFT code, in neutral cells at the host's own lattice, with a Gaussian smearing of 0.1 eV and no vibrational terms. r²SCAN relaxed the atoms to about 0.025 eV/Å, and ran climbing-image elastic bands to 0.06, at the one k-point (¼, ¼, ¼) and without the program's default test that a top has only one unstable direction. Its energies are single points with a search for lower electronic states, on a shifted 2×2×2 mesh, with a smooth cutoff centred on 510 eV, and are extrapolated to no smearing. PBEsol and RPBE have the same structures, scaled to the host's volume in that functional, with no relaxation or search of their own, so a very low barrier can come out negative. They start from r²SCAN's state, or for a foreign guest from V to Ni afresh, with a moment on it.", "search": "The learned potential PET-MAD-S 1.6 let the guest fall, up to six times, to any lower state that it found within 2 Å or behind a barrier under 0.3 eV. It then pulled it in up to 16 directions until it rested in a well 2 Å or more away, and relaxed up to six of those paths. r²SCAN ran up to four of the lowest. From r²SCAN's start, another learned potential then made bands to up to 32 points around the guest, and r²SCAN ran up to three of the lowest. Where r²SCAN met a lower start, both searches proposed again from there, for up to six rounds in all. r²SCAN's lowest band from the last start that moves the guest 1.8 Å or more is given, with any that ends in a well preferred.", "definitions": "The solution energy is the cell's with the guest, less the host's and that of an atom of the guest's element. Where the host relaxed to a lower state once the guest was taken out, that state is the reference (host_settled_by_eV). The barrier is the path's top over its start, and the top over the element is the sum of those two. Any settling of the glass along the path counts in its top and end. An element's reference is its crystal, relaxed in each functional: hexagonal close-packed Hf. A rate is (kT/h) exp(−barrier/kT), with that prefactor assumed, for a guest that is already at the start. It ignores the hop back, and so is no rate of diffusion. Neighbours lie within 0.45 Å of the sum of the two covalent radii. Charges and volumes are Bader's, and are null where the program warned of unstable basins at or beside the guest, and for Be, whose charges proved erratic. Moments are Hirshfeld's, and in a host that is otherwise no magnet a small one on the cell alone may be an artefact. atoms_near lists those within 3.6 Å of the guest, by their x, y and z from it in Å. band is at the one k-point, and gives each image's distance of the guest from its start in Å, and its energy in eV. Of the other bands, an unfinished one was usually stopped as too high, so its top is no saddle, and one to no well ends under 0.05 eV below its top. band's_warnings are the program's own codes. estimated_change_at_a_relaxed_volume_eV comes from the pressures and the bulk modulus, and isn't included in any value.", "lab_check": "This missed its check. In 16 scored cases in glasses of metals alone, the main method's mean barrier was on average 48% from the measured activation energy of diffusion (Hahn et al., 1987; Dörner and Mehrer, 1991; Sharma et al., 1994; Faupel et al., 2003; Rigoni et al., 2024), and too low in all, where our mark was 20%. So these single hops' barriers and rates shouldn't be taken for those of long-range diffusion. Changes between guests in one glass were off by a mean of 0.18 eV, or 65% of their measured size, and 8 of the 8 over 0.3 eV had the right sign. Ag's mean barrier in CuZr was 32% over a doubtful measurement that we had set aside beforehand. No solution energy was checked.", "known_errors": "Sites differ, so in nitrides and carbides a case's mean solution energy has a standard error of about 0.24 eV (34% of its typical size), and its mean barrier one of 0.23 eV (18%). In other hosts those are 0.16 eV (26%) and 0.18 eV (16%). A missed path leaves a barrier too high, and a missed site leaves a solution energy too high and usually its barrier too low. A settling of the glass that no run exposed counts as binding, and leaves a solution energy too low. The later rounds of the search lowered the first round's top by over 0.1 eV in 161 of 791 voids. In 5% of hops the motion across the top is chiefly the host's, so the barrier of the guest's own step may differ. In 15 cases, a search twice as hard from another seed moved 90 solution energies by a mean of 0.24 eV (31% of their mean size): 22 down and 14 up by over 0.1 eV, and at worst by 2.0. It moved 88 barriers by a mean of 0.29 eV (22% of their mean size): 22 down and 24 up by over 0.1 eV, and at worst by 2.5. It moved those 15 cases' mean barriers by a mean of 0.16 eV (12% of their mean size). Going from the one k-point to the mesh moved 1309 barriers of voids and vacancies by a mean of 0.05 eV (5% of their mean size), and a 3×3×3 mesh then moved 16 voids' barriers by a mean of 0.02 eV (1% of their mean size). VASP's r²SCAN, on the same structures, differed from 23 barriers by a mean of 0.005 eV (0.5% of their mean size). The test of a top's order left 13 voids' barriers unchanged, 12 of them in metallic glasses. Three more, in trial cells of nitrides, gave no comparison, as the repeat found a lower start. No larger cell was tried.", "the_host": {"cells": "3 periodic cells with no surface, chosen from four or five for a low energy and no strong Bragg peak, though so small a cell can be partly ordered or demixed. Learned potentials quenched them from the melt (NEP89, under 1 GPa, at about 100 K/ps; PET-MAD-S 1.6 at about 60 K/ps). The learned PET-MAD-S 1.6 annealed each briefly and kept whichever of 460 or more local disturbances, swaps of unlike atoms among them, lowered it, and r²SCAN relaxed it to about zero stress. Such a glass can still settle further, and a deposited film can be more porous, less pure or crystalline.", "atoms_in_a_cell": {"Ru": 70, "Ta": 30}, "in_r²SCAN_without_spin": {"density_g_cm3": 13.65, "one_cell's_rough_bulk_modulus_GPa": 280, "states_at_the_Fermi_level_per_eV_and_atom": 0.82, "mean_Bader_charges_e": {"Ru": -0.55, "Ta": 1.28}}}, "over_the_voids": {"solution_energy_eV": {"count": 6, "mean": {"r²SCAN": -0.64, "PBEsol": -0.57, "RPBE": -0.56}, "r²SCAN's_range": [-1.17, -0.04], "r²SCAN's_standard_error": 0.19, "methods'_agreement_beyond_0.05_eV": {"on_each_member's_sign": {"agree": 5, "disagree": 0, "too_close_to_tell": 1}, "on_each_pair's_order": {"agree": 13, "disagree": 0, "too_close_to_tell": 2}}}, "barrier_eV": {"count": 6, "mean": {"r²SCAN": 2.13, "PBEsol": 2.14, "RPBE": 2.01}, "r²SCAN's_range": [1.31, 3.16], "r²SCAN's_standard_error": 0.31, "methods'_agreement_beyond_0.05_eV": {"on_each_member's_sign": {"agree": 6, "disagree": 0}, "on_each_pair's_order": {"agree": 14, "disagree": 0, "too_close_to_tell": 1}}}, "top_over_the_element_eV": {"count": 6, "mean": {"r²SCAN": 1.49, "PBEsol": 1.57, "RPBE": 1.45}, "r²SCAN's_range": [0.32, 2.61], "r²SCAN's_standard_error": 0.35, "methods'_agreement_beyond_0.05_eV": {"on_each_member's_sign": {"agree": 6, "disagree": 0}, "on_each_pair's_order": {"agree": 13, "disagree": 1, "too_close_to_tell": 1}}}}, "voids": [{"cell": 1, "took_the_site_of_a_host_atom": "Ru", "solution_energy_eV": {"r²SCAN": -0.42, "PBEsol": -0.15, "RPBE": -0.32}, "barrier_eV": {"r²SCAN": 2.45, "PBEsol": 2.27, "RPBE": 2.29}, "top_over_the_element_eV": {"r²SCAN": 2.03, "PBEsol": 2.11, "RPBE": 1.97}, "end_over_start_eV": {"r²SCAN": 1.35, "PBEsol": 1.25, "RPBE": 1.2}, "log10_of_the_hop's_rate_per_s": {"100 °C": {"r²SCAN": -20.2, "PBEsol": -17.7, "RPBE": -18.0, "spread": 2.5}, "400 °C": {"r²SCAN": -5.2, "PBEsol": -3.8, "RPBE": -4.0, "spread": 1.4}}, "in_r²SCAN": {"start's_distance_from_the_void_Å": 2.5, "at_the_start": {"neighbours": {"Ru": {"count": 9, "shortest_Å": 2.51, "mean_Å": 2.73}, "Ta": {"count": 3, "shortest_Å": 2.97, "mean_Å": 3.02}}, "charge_e": 1.44, "volume_Å³": 11.9, "moment_μB": 0.0, "atoms_near": "Ru -0.20 2.40 -0.69; Ru 1.61 -1.79 -0.88; Ru -2.36 -0.53 0.98; Ru 0.70 0.53 -2.52; Ru -1.34 -1.63 -1.65; Ru 0.25 -0.55 2.62; Ru 2.59 -0.50 1.15; Ru 1.60 1.94 1.53; Ta -1.15 1.80 2.06; Ta -0.72 -2.78 0.86; Ru -2.52 0.85 -1.50; Ta 2.71 1.18 -0.86"}, "host_atoms_displaced_over_1_Å_at_the_start": {"Ru": 8, "Ta": 3}, "rise_in_the_cell's_pressure_on_insertion_GPa": 4.04, "estimated_change_at_a_relaxed_volume_eV": {"solution_energy": -0.28, "barrier": -0.02}, "at_the_top": {"neighbours": {"Ru": {"count": 8, "shortest_Å": 2.46, "mean_Å": 2.74}, "Ta": {"count": 5, "shortest_Å": 2.7, "mean_Å": 3.08}}, "charge_e": 1.27, "volume_Å³": 12.2, "moment_μB": 0.0, "atoms_near": "Ru -2.13 -0.02 1.24; Ru -0.26 -2.49 0.22; Ru 1.87 -1.38 -1.15; Ru -0.61 -1.11 -2.31; Ru -0.49 2.60 0.13; Ta 1.93 1.31 1.37; Ru -2.41 0.56 -1.30; Ta 0.31 1.68 -2.26; Ta 0.14 -1.03 2.79; Ru 2.05 -1.92 1.26; Ru 2.69 1.19 -1.21; Ta -0.91 2.04 2.55; Ta -2.64 -2.15 -0.75"}, "moving_most_across_the_top": "the guest", "at_the_end": {"neighbours": {"Ru": {"count": 10, "shortest_Å": 2.46, "mean_Å": 2.88}, "Ta": {"count": 4, "shortest_Å": 2.79, "mean_Å": 3.13}}, "charge_e": 1.4, "volume_Å³": 12.5, "moment_μB": 0.0}, "jump_Å": 2.8, "neighbours_left_behind": 5, "other_atoms_that_moved_over_1_Å": ["Ru 3.1", "Ru 2.7", "Ru 2.5", "Ta 2.4"], "band": [[0.0, 0.0], [0.1, 0.57], [0.2, 0.99], [0.8, 0.94], [1.1, 0.79], [1.3, 1.08], [1.7, 1.66], [2.1, 2.18], [2.5, 2.51], [2.8, 1.67], [2.8, 1.39]], "other_bands'_tops_eV": ["2.80 (unfinished)", "5.71 (unfinished)"], "proposed_paths_that_gave_no_band": 1, "moved_with_spin": false, "rise_in_the_cell's_pressure_from_start_to_top_GPa": 0.13}}, {"cell": 1, "took_the_site_of_a_host_atom": "Ru", "solution_energy_eV": {"r²SCAN": -0.04, "PBEsol": -0.03, "RPBE": -0.05}, "barrier_eV": {"r²SCAN": 2.65, "PBEsol": 2.76, "RPBE": 2.5}, "top_over_the_element_eV": {"r²SCAN": 2.61, "PBEsol": 2.73, "RPBE": 2.45}, "end_over_start_eV": {"r²SCAN": 2.04, "PBEsol": 2.13, "RPBE": 1.94}, "log10_of_the_hop's_rate_per_s": {"100 °C": {"r²SCAN": -22.9, "PBEsol": -24.4, "RPBE": -20.9, "spread": 3.5}, "400 °C": {"r²SCAN": -6.7, "PBEsol": -7.5, "RPBE": -5.6, "spread": 1.9}}, "in_r²SCAN": {"start's_distance_from_the_void_Å": 2.1, "at_the_start": {"neighbours": {"Ru": {"count": 10, "shortest_Å": 2.67, "mean_Å": 2.95}, "Ta": {"count": 5, "shortest_Å": 3.01, "mean_Å": 3.18}}, "charge_e": 1.59, "volume_Å³": 12.8, "moment_μB": 0.0, "atoms_near": "Ru -2.17 0.71 1.38; Ru 1.83 1.86 -0.66; Ru -1.04 -1.40 -2.06; Ru 2.51 -0.72 -0.71; Ru 0.04 -0.31 2.78; Ru -0.35 1.60 -2.47; Ta -2.46 -1.72 0.19; Ru 1.70 -2.02 1.50; Ta 2.50 0.47 1.90; Ta 0.38 2.77 1.57; Ru -0.97 3.00 -0.55; Ta -2.84 1.08 -1.15; Ta 0.08 -3.19 -0.63; Ru -0.65 -2.69 1.86; Ru 1.67 0.23 -2.95"}, "host_atoms_displaced_over_1_Å_at_the_start": {"Ru": 4, "Ta": 1}, "rise_in_the_cell's_pressure_on_insertion_GPa": 3.91, "estimated_change_at_a_relaxed_volume_eV": {"solution_energy": -0.26, "barrier": -0.09}, "at_the_top": {"neighbours": {"Ru": {"count": 10, "shortest_Å": 2.65, "mean_Å": 2.9}, "Ta": {"count": 3, "shortest_Å": 2.88, "mean_Å": 3.01}}, "charge_e": 1.52, "volume_Å³": 12.8, "moment_μB": 0.0, "atoms_near": "Ru -2.37 -1.19 0.16; Ru -0.31 -2.05 -1.70; Ru -1.83 1.27 -1.51; Ru 1.94 -0.41 -1.90; Ru 0.71 1.94 -1.85; Ru 2.46 1.35 0.08; Ta 2.37 -1.23 1.09; Ru -0.23 -2.05 2.02; Ru 1.02 0.32 2.70; Ta -0.44 2.99 0.08; Ta -1.65 0.07 2.66; Ru -2.72 1.63 0.90; Ru -0.72 0.06 -3.46"}, "moving_most_across_the_top": "Ru, 4.9 Å from the guest", "at_the_end": {"neighbours": {"Ru": {"count": 11, "shortest_Å": 2.66, "mean_Å": 2.91}, "Ta": {"count": 3, "shortest_Å": 2.9, "mean_Å": 2.99}}, "charge_e": 1.54, "volume_Å³": 12.4, "moment_μB": 0.0}, "jump_Å": 2.43, "neighbours_left_behind": 7, "other_atoms_that_moved_over_1_Å": ["Ru 2.6", "Ta 2.2", "Ru 2.1", "Ta 1.3", "Ru 1.3", "Ru 1.1", "Ru 1.0"], "band": [[0.0, 0.0], [0.2, 0.82], [0.6, 1.87], [1.1, 1.96], [1.6, 2.29], [1.6, 2.34], [1.8, 2.54], [2.1, 2.69], [2.3, 2.54], [2.4, 2.18], [2.4, 2.03]], "other_bands'_tops_eV": ["3.93 (unfinished)"], "moved_with_spin": false, "rise_in_the_cell's_pressure_from_start_to_top_GPa": 0.62}}, {"cell": 2, "solution_energy_eV": {"r²SCAN": -0.22, "PBEsol": -0.19, "RPBE": -0.24}, "barrier_eV": {"r²SCAN": 1.33, "PBEsol": 1.12, "RPBE": 1.27}, "top_over_the_element_eV": {"r²SCAN": 1.11, "PBEsol": 0.93, "RPBE": 1.03}, "end_over_start_eV": {"r²SCAN": 1.21, "PBEsol": 1.05, "RPBE": 1.21}, "log10_of_the_hop's_rate_per_s": {"100 °C": {"r²SCAN": -5.1, "PBEsol": -2.2, "RPBE": -4.2, "spread": 2.9}, "400 °C": {"r²SCAN": 3.2, "PBEsol": 4.8, "RPBE": 3.6, "spread": 1.6}}, "in_r²SCAN": {"start's_distance_from_the_void_Å": 0.9, "at_the_start": {"neighbours": {"Ru": {"count": 8, "shortest_Å": 2.57, "mean_Å": 2.93}, "Ta": {"count": 7, "shortest_Å": 2.99, "mean_Å": 3.2}}, "charge_e": 1.46, "volume_Å³": 13.3, "moment_μB": 0.0, "atoms_near": "Ru -1.19 -0.77 -2.14; Ru 1.02 2.30 0.67; Ru -2.12 0.01 1.50; Ru 1.34 -1.82 -1.76; Ta 2.70 0.96 -0.86; Ta -0.97 -2.79 -0.52; Ru -1.53 2.51 0.59; Ru 0.20 2.34 -1.88; Ta 2.21 -0.21 2.04; Ru 1.19 -2.81 0.76; Ta -0.55 -1.96 2.49; Ta -0.28 1.51 2.86; Ta 1.02 0.31 -3.25; Ta -3.37 -0.90 -0.44"}, "host_atoms_displaced_over_1_Å_at_the_start": {"Ru": 3, "Ta": 1}, "rise_in_the_cell's_pressure_on_insertion_GPa": 4.16, "estimated_change_at_a_relaxed_volume_eV": {"solution_energy": -0.3, "barrier": 0.11}, "at_the_top": {"neighbours": {"Ru": {"count": 8, "shortest_Å": 2.53, "mean_Å": 2.84}, "Ta": {"count": 5, "shortest_Å": 2.66, "mean_Å": 2.99}}, "charge_e": 1.32, "volume_Å³": 12.7, "moment_μB": 0.0, "atoms_near": "Ru 0.47 -2.48 -0.19; Ru -2.41 0.68 0.68; Ta 1.48 1.30 1.80; Ru -0.14 2.65 -0.18; Ta -1.86 -1.71 -1.22; Ru 0.12 -0.99 -2.63; Ru 2.44 -0.82 -1.19; Ta 1.76 1.75 -1.61; Ru -1.87 1.04 -2.05; Ta -1.52 -1.96 1.73; Ru -0.38 0.03 3.12; Ru 1.19 -1.92 2.23; Ta -1.20 2.52 2.15"}, "moving_most_across_the_top": "the guest", "at_the_end": {"neighbours": {"Ru": {"count": 10, "shortest_Å": 2.56, "mean_Å": 2.96}, "Ta": {"count": 5, "shortest_Å": 2.73, "mean_Å": 3.09}}, "charge_e": 1.46, "volume_Å³": 12.7, "moment_μB": 0.0}, "jump_Å": 2.18, "neighbours_left_behind": 5, "other_atoms_that_moved_over_1_Å": ["Ru 1.4", "Ta 1.3", "Ru 1.1", "Ru 1.1", "Ta 1.0"], "band": [[0.0, 0.0], [0.3, 0.2], [0.4, 0.3], [0.4, 0.27], [0.3, 0.23], [0.5, 0.45], [0.9, 0.93], [1.5, 1.23], [2.0, 0.97], [2.1, 0.78], [2.2, 1.05]], "band's_warnings": ["neb_end_point"], "other_bands'_tops_eV": ["2.17 (unfinished)"], "moved_with_spin": false, "rise_in_the_cell's_pressure_from_start_to_top_GPa": -0.85}}, {"cell": 2, "took_the_site_of_a_host_atom": "Ru", "solution_energy_eV": {"r²SCAN": -1.17, "PBEsol": -1.23, "RPBE": -1.09}, "barrier_eV": {"r²SCAN": 3.16, "PBEsol": 3.3, "RPBE": 3.01}, "top_over_the_element_eV": {"r²SCAN": 1.99, "PBEsol": 2.06, "RPBE": 1.92}, "end_over_start_eV": {"r²SCAN": 2.22, "PBEsol": 2.45, "RPBE": 2.17}, "log10_of_the_hop's_rate_per_s": {"100 °C": {"r²SCAN": -29.8, "PBEsol": -31.6, "RPBE": -27.8, "spread": 3.8}, "400 °C": {"r²SCAN": -10.5, "PBEsol": -11.5, "RPBE": -9.4, "spread": 2.1}}, "in_r²SCAN": {"start's_distance_from_the_void_Å": 1.5, "at_the_start": {"neighbours": {"Ru": {"count": 10, "shortest_Å": 2.55, "mean_Å": 2.85}, "Ta": {"count": 4, "shortest_Å": 2.98, "mean_Å": 3.23}}, "charge_e": 1.53, "volume_Å³": 12.4, "moment_μB": 0.0, "atoms_near": "Ru -0.93 -2.38 0.08; Ru 1.17 -1.22 1.99; Ru -0.20 2.63 0.29; Ru -2.53 0.99 0.20; Ru -1.60 -0.70 2.17; Ru 2.04 1.50 1.23; Ru 0.21 0.09 -2.93; Ru -1.11 1.98 -1.91; Ta 2.03 1.51 -1.57; Ta -2.43 -0.52 -1.86; Ru 3.09 -0.52 0.08; Ta 1.75 -1.97 -1.73; Ru 0.34 1.10 3.13"}, "host_atoms_displaced_over_1_Å_at_the_start": {"Ru": 2}, "rise_in_the_cell's_pressure_on_insertion_GPa": 3.16, "estimated_change_at_a_relaxed_volume_eV": {"solution_energy": -0.17, "barrier": -0.15}, "at_the_top": {"neighbours": {"Ru": {"count": 9, "shortest_Å": 2.58, "mean_Å": 2.79}, "Ta": {"count": 4, "shortest_Å": 3.03, "mean_Å": 3.22}}, "charge_e": 1.5, "volume_Å³": 12.6, "moment_μB": 0.0, "atoms_near": "Ru 0.81 -1.49 1.95; Ru -1.25 1.75 -1.51; Ru 1.74 1.20 1.58; Ru 1.26 0.71 -2.23; Ru -2.34 0.19 1.24; Ru -2.22 -1.00 -1.27; Ru -1.36 -2.40 0.72; Ta 1.70 -2.13 -1.32; Ta 0.37 3.13 0.14; Ru 2.95 -1.07 0.40; Ru -0.32 0.59 3.12; Ta -0.34 -1.02 -3.11; Ta 2.98 1.51 -0.65"}, "moving_most_across_the_top": "Ta, 3.0 Å from the guest", "at_the_end": {"neighbours": {"Ru": {"count": 11, "shortest_Å": 2.61, "mean_Å": 2.93}, "Ta": {"count": 4, "shortest_Å": 2.96, "mean_Å": 3.2}}, "charge_e": 1.59, "volume_Å³": 12.6, "moment_μB": 0.0}, "jump_Å": 2.93, "neighbours_left_behind": 8, "other_atoms_that_moved_over_1_Å": ["Ta 2.7", "Ru 2.7"], "band": [[0.0, 0.0], [0.2, 0.34], [0.6, 0.93], [1.0, 2.0], [1.7, 2.9], [2.2, 3.08], [2.4, 3.14], [2.6, 3.16], [2.7, 2.88], [2.9, 2.52], [2.9, 2.17]], "other_bands'_tops_eV": ["3.16"], "moved_with_spin": false, "rise_in_the_cell's_pressure_from_start_to_top_GPa": 1.15}}, {"cell": 3, "solution_energy_eV": {"r²SCAN": -0.99, "PBEsol": -0.83, "RPBE": -0.85}, "barrier_eV": {"r²SCAN": 1.87, "PBEsol": 1.93, "RPBE": 1.77}, "top_over_the_element_eV": {"r²SCAN": 0.89, "PBEsol": 1.1, "RPBE": 0.91}, "end_over_start_eV": {"r²SCAN": 0.73, "PBEsol": 0.72, "RPBE": 0.68}, "log10_of_the_hop's_rate_per_s": {"100 °C": {"r²SCAN": -12.4, "PBEsol": -13.1, "RPBE": -10.9, "spread": 2.2}, "400 °C": {"r²SCAN": -0.9, "PBEsol": -1.3, "RPBE": -0.1, "spread": 1.2}}, "in_r²SCAN": {"start's_distance_from_the_void_Å": 2.6, "at_the_start": {"neighbours": {"Ru": {"count": 11, "shortest_Å": 2.63, "mean_Å": 2.95}, "Ta": {"count": 4, "shortest_Å": 3.04, "mean_Å": 3.28}}, "charge_e": 1.67, "volume_Å³": 12.9, "moment_μB": 0.0, "atoms_near": "Ru 1.70 1.75 0.99; Ru 0.83 -0.37 -2.54; Ru -2.19 0.38 1.53; Ru -1.10 2.50 0.30; Ru -0.61 -2.53 -1.08; Ru 0.74 -0.26 2.82; Ru -2.80 -0.83 -0.52; Ta 1.92 -2.14 -0.99; Ru 0.81 2.50 -1.58; Ru 0.81 -2.61 1.68; Ru 2.94 -0.69 1.09; Ta 2.94 0.70 -1.15; Ta -1.83 -2.64 1.22; Ta -0.32 2.00 2.77; Ru -1.78 -0.69 -2.87"}, "host_atoms_displaced_over_1_Å_at_the_start": {"Ru": 6, "Ta": 3}, "rise_in_the_cell's_pressure_on_insertion_GPa": 3.66, "estimated_change_at_a_relaxed_volume_eV": {"solution_energy": -0.24, "barrier": -0.1}, "at_the_top": {"neighbours": {"Ru": {"count": 9, "shortest_Å": 2.51, "mean_Å": 2.76}, "Ta": {"count": 4, "shortest_Å": 2.98, "mean_Å": 3.35}}, "charge_e": 1.47, "volume_Å³": 12.6, "moment_μB": 0.0, "atoms_near": "Ru -0.35 -1.15 -2.20; Ru 0.39 -0.77 2.36; Ru 0.05 2.12 1.43; Ru 2.22 -0.68 -1.39; Ru -2.04 -0.82 1.66; Ru 0.53 -2.79 0.09; Ru -2.70 0.24 -1.09; Ta -0.91 2.60 -1.14; Ru 2.02 2.13 -0.56; Ru 2.49 0.67 1.61; Ta 1.14 1.27 -2.75; Ta -2.74 1.71 1.04"}, "moving_most_across_the_top": "Ru, 2.8 Å from the guest", "at_the_end": {"neighbours": {"Ru": {"count": 8, "shortest_Å": 2.6, "mean_Å": 2.86}, "Ta": {"count": 6, "shortest_Å": 3.0, "mean_Å": 3.37}}, "charge_e": 1.53, "volume_Å³": 13.2, "moment_μB": 0.0}, "jump_Å": 3.05, "neighbours_left_behind": 9, "other_atoms_that_moved_over_1_Å": ["Ru 2.5", "Ru 2.3"], "band": [[0.0, 0.0], [0.7, 0.28], [1.1, 0.62], [1.5, 1.46], [1.8, 1.91], [1.9, 1.72], [1.9, 1.75], [2.2, 1.85], [2.8, 1.72], [2.9, 1.08], [3.0, 0.72]], "other_bands'_tops_eV": ["2.22 (unfinished)"], "moved_with_spin": false, "rise_in_the_cell's_pressure_from_start_to_top_GPa": 0.7}}, {"cell": 3, "solution_energy_eV": {"r²SCAN": -0.99, "PBEsol": -1.01, "RPBE": -0.82}, "barrier_eV": {"r²SCAN": 1.31, "PBEsol": 1.5, "RPBE": 1.24}, "top_over_the_element_eV": {"r²SCAN": 0.32, "PBEsol": 0.48, "RPBE": 0.41}, "end_over_start_eV": {"r²SCAN": 1.02, "PBEsol": 1.12, "RPBE": 0.91}, "log10_of_the_hop's_rate_per_s": {"100 °C": {"r²SCAN": -4.8, "PBEsol": -7.3, "RPBE": -3.8, "spread": 3.5}, "400 °C": {"r²SCAN": 3.3, "PBEsol": 1.9, "RPBE": 3.9, "spread": 2.0}}, "host_settled_by_eV": {"r²SCAN": 0.26}, "in_r²SCAN": {"start's_distance_from_the_void_Å": 1.1, "at_the_start": {"neighbours": {"Ru": {"count": 9, "shortest_Å": 2.48, "mean_Å": 2.96}, "Ta": {"count": 5, "shortest_Å": 2.82, "mean_Å": 2.99}}, "charge_e": 1.28, "volume_Å³": 12.8, "moment_μB": 0.0, "atoms_near": "Ru 1.99 1.17 0.89; Ru 0.74 -1.32 -2.00; Ru -0.40 1.97 1.63; Ru 0.59 -2.51 0.42; Ta -2.23 0.39 -1.69; Ru -2.43 0.05 1.61; Ta 0.06 -0.76 2.83; Ta -0.03 2.77 -0.99; Ta -2.21 -2.06 -0.21; Ru 2.87 -1.32 -0.18; Ta 2.51 0.85 -1.84; Ru -0.09 1.27 -3.01; Ru 2.54 -0.98 2.24; Ru -2.62 2.39 -0.06"}, "host_atoms_displaced_over_1_Å_at_the_start": {"Ru": 6}, "rise_in_the_cell's_pressure_on_insertion_GPa": 2.89, "estimated_change_at_a_relaxed_volume_eV": {"solution_energy": -0.15, "barrier": -0.13}, "at_the_top": {"neighbours": {"Ru": {"count": 8, "shortest_Å": 2.46, "mean_Å": 2.88}, "Ta": {"count": 5, "shortest_Å": 2.94, "mean_Å": 3.1}}, "charge_e": 1.36, "volume_Å³": 13.4, "moment_μB": 0.0, "atoms_near": "Ru 0.19 -1.39 -2.02; Ru -1.37 1.75 1.25; Ru 0.05 -2.60 0.41; Ru 0.96 1.63 1.95; Ru 2.41 -1.62 -0.24; Ta 2.18 0.74 -1.83; Ta -0.53 -0.87 2.79; Ru 1.93 -1.00 2.11; Ta -0.77 2.75 -1.10; Ta -2.67 0.36 -1.54; Ru -0.64 1.15 -3.01; Ru -3.03 -0.13 1.57; Ta -2.67 -2.12 -0.21"}, "moving_most_across_the_top": "Ru, 2.7 Å from the guest", "at_the_end": {"neighbours": {"Ru": {"count": 9, "shortest_Å": 2.64, "mean_Å": 2.88}, "Ta": {"count": 4, "shortest_Å": 2.88, "mean_Å": 3.0}}, "charge_e": 1.42, "volume_Å³": 12.9, "moment_μB": 0.0}, "jump_Å": 1.97, "neighbours_left_behind": 5, "other_atoms_that_moved_over_1_Å": ["Ru 2.3", "Ru 1.2"], "band": [[0.0, 0.0], [0.2, 0.38], [0.4, 0.99], [0.6], [0.8, 1.01], [1.1, 0.91], [1.2, 0.94], [1.2, 0.73], [1.6, 0.84], [1.9, 0.93], [2.0, 0.85]], "band's_warnings": ["neb_end_point"], "other_bands'_tops_eV": ["1.50", "2.07 (unfinished)", "2.11 (unfinished)", "2.18 (unfinished)", "2.89 (unfinished)"], "moved_with_spin": false, "rise_in_the_cell's_pressure_from_start_to_top_GPa": 1.12}}], "run_times": ["a search for paths on the learned potential PET-MAD-S 1.6 (101 atoms): 4,375 s on 16 vCPUs (Intel Xeon).", "r²SCAN relaxations and elastic bands in our DFT code, for a guest in a void, 12 runs (101 atoms): 20 to 115 s each on one H100.", "searches for saddles and their ends with a learned potential, and not DFT, 7 runs (101 atoms): 2 to 49 s each on one shared H100.", "a search for paths on the learned potential PET-MAD-S 1.6, 3 runs (101 atoms): 2,683 to 3,436 s each on 4 vCPUs (AMD EPYC).", "searches for lower electronic states, and single points in r²SCAN, PBEsol and RPBE, in our DFT code, 8 runs (100 to 101 atoms): 56 to 204 s each on one H100.", "r²SCAN relaxation of an element's crystal in our DFT code (2 atoms): 15 s on 8 vCPUs (AMD EPYC).", "PBEsol relaxation of an element's crystal in our DFT code (2 atoms): 10 s on 8 vCPUs (AMD EPYC).", "RPBE relaxation of an element's crystal in our DFT code (2 atoms): 11 s on 8 vCPUs (AMD EPYC).", "searches for lower electronic states, and single points in r²SCAN, PBEsol and RPBE, in our DFT code, 2 runs (100 atoms): 44 to 48 s each on one H200."]}